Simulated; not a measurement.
{"formula": "La2Rh3ZnAs4", "space_group": "P-4m2", "property": "Bader charges", "method": {"name": "r²SCAN, with Bader's analysis of the density", "program": "our DFT code", "known_error": "In our tests on over 100 crystals, our DFT code's and VASP's mean charges of an element differed by 0.01 e in the median, and by about 0.3 e at most, in perchlorates, where our DFT code's match a calculation with all the electrons."}, "notes": ["Sites are numbered by element in the order of the structure's list, and are given only where an element's atoms differ by 0.05 e or more.", "A Bader charge is not an oxidation state: in a salt it's usually smaller, and in an alloy it also counts how the atoms share the space.", "Our own script averages the atoms' charges, and gives any maximum of the density on a bond between two like atoms of a non-metal or metalloid to those atoms.", "Electrons between the atoms, as in an electride, count as an atom's unless the density has a maximum there."], "values": {"mean_charges_e": {"La": 1.59, "Rh": -0.57, "Zn": 0.4, "As": -0.47}, "charges_of_unlike_sites_e": {"As1": -0.25, "As2": -0.23, "As3": -0.7}, "mean_basin_volumes_Å3": {"La": 21.2, "Rh": 18.9, "Zn": 13.9, "As": 19.1}}, "structure": {"cell": {"a": 4.344, "c": 10.041}, "sites": [["La", "2g", 0, 0.5, 0.2578], ["Rh", "1a", 0, 0, 0], ["Rh", "2g", 0, 0.5, 0.6147], ["Zn", "1b", 0.5, 0.5, 0], ["As", "1c", 0.5, 0.5, 0.5], ["As", "1d", 0, 0, 0.5], ["As", "2g", 0, 0.5, 0.8609]], "relaxed_in": "r²SCAN", "starting_structure": "a calculated one from the Alexandria database"}, "ground_state": {"method": "r²SCAN", "program": "our DFT code", "energy_above_hull_meV_per_atom": 73, "magnetic_order": "none"}, "run_times": {"this_property": ["Our DFT code, r²SCAN single point with Bader charges (10 atoms, 486 k-points): 37 s on 4 vCPUs (AMD EPYC)."]}}